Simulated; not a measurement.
{"material": "amorphous Zr₄₀Bi₃₄Te₂₆ oxide", "nominal_atomic_percent": {"Bi": 12.01, "O": 64.66, "Te": 9.19, "Zr": 14.13}, "how_its_cells_were_made": "The learned potential PET-MAD-S 1.6 cooled 6 melts of about 100 atoms (starting temperature 4000 to 4300 K) at 88 to 94 K/ps, with its pressure corrected to DFT's, to 45% of their starting temperature, and then to 300 K in a few ps. VASP, in r²SCAN+rVV10 without spin, then relaxed each glass's atoms and volume at 0 K. Springs kept the hot anions from pairing. So fast a quench leaves more disorder than a real glass has, and the composition may really crystallise or unmix.", "cell": "Number 2 of 6. One cell's values scatter about the glass's.", "atoms_in_the_cell": {"Bi": 12, "O": 64, "Te": 9, "Zr": 14}, "structure": {"method": "A learned potential's quench, last relaxed in r²SCAN+rVV10 by our DFT code.", "cubic_cell_side_angstrom": 11.692, "positions_angstrom": {"Bi": [[2.66, 2.59, 1.01], [8.91, 1.23, 4.62], [5.38, 7.44, 7.81], [3.3, 1.84, 6.53], [4.77, 11.0, 1.86], [0.17, 8.6, 0.9], [8.15, 8.32, 10.89], [8.36, 9.08, 2.77], [8.11, 10.99, 7.75], [10.4, 2.76, 0.65], [2.48, 8.23, 9.76], [5.51, 2.55, 2.93]], "O": [[0.75, 10.01, 11.13], [9.59, 1.36, 10.89], [6.56, 8.5, 9.5], [6.49, 2.48, 10.1], [4.56, 2.83, 0.17], [0.05, 4.95, 7.55], [10.09, 3.18, 4.43], [0.12, 10.39, 6.77], [3.73, 1.23, 2.29], [4.17, 9.21, 8.75], [8.5, 6.25, 10.56], [7.54, 3.07, 4.01], [5.16, 0.11, 8.93], [2.3, 7.65, 5.69], [11.4, 0.83, 8.91], [9.59, 7.28, 8.49], [6.98, 10.58, 1.39], [11.41, 3.2, 10.28], [0.7, 5.49, 4.92], [1.73, 7.17, 0.21], [2.03, 4.57, 10.86], [11.24, 0.46, 4.65], [7.37, 10.9, 10.45], [6.35, 9.3, 3.63], [10.6, 8.43, 3.81], [8.67, 3.96, 9.49], [10.57, 7.41, 11.41], [6.95, 7.49, 0.91], [3.75, 10.78, 5.3], [4.64, 8.88, 0.22], [9.01, 10.69, 3.91], [10.49, 2.52, 7.06], [4.69, 11.64, 11.48], [7.05, 5.6, 3.8], [11.41, 7.48, 6.38], [9.52, 9.13, 6.62], [9.92, 1.24, 2.37], [4.88, 6.11, 5.58], [2.05, 0.16, 7.06], [2.97, 6.57, 8.57], [8.14, 3.5, 0.53], [8.21, 7.84, 4.58], [0.13, 1.0, 0.58], [9.57, 10.71, 0.38], [1.01, 9.63, 4.56], [1.57, 8.88, 7.95], [10.21, 10.07, 9.36], [7.2, 6.76, 6.71], [4.27, 3.46, 4.52], [9.7, 0.0, 6.47], [9.46, 5.34, 5.38], [2.91, 4.95, 1.78], [5.91, 0.51, 3.53], [0.93, 6.85, 2.52], [8.29, 1.22, 8.46], [0.79, 2.31, 2.89], [2.74, 4.77, 6.47], [0.31, 7.21, 9.15], [2.33, 1.82, 10.52], [5.62, 8.78, 6.12], [6.91, 11.68, 6.13], [4.88, 7.27, 2.8], [1.21, 2.45, 6.16], [3.7, 2.59, 8.47]], "Te": [[10.37, 6.17, 9.86], [8.69, 4.58, 3.74], [7.22, 4.11, 10.71], [5.09, 7.18, 0.95], [1.3, 5.55, 1.12], [8.0, 0.12, 0.29], [1.53, 3.29, 9.58], [0.07, 0.65, 2.64], [3.45, 5.19, 4.79]], "Zr": [[0.04, 0.8, 6.87], [11.09, 11.42, 10.64], [5.7, 10.61, 5.07], [11.48, 3.93, 5.81], [1.45, 6.39, 7.24], [2.17, 9.87, 6.18], [5.35, 10.24, 10.06], [10.6, 10.08, 5.08], [6.23, 7.31, 4.57], [9.74, 2.34, 8.92], [11.12, 8.86, 8.06], [4.61, 1.71, 10.09], [0.62, 7.49, 4.43], [9.05, 7.13, 6.31]]}}, "density": {"method": "The volume that VASP's r²SCAN+rVV10 gave after the learned potential's quench.", "known_error": "It was 4% from the measured density (root mean square) in 45 oxide glasses and dense films.", "g_per_cm3": 6.19}, "thermal_conductivity": {"method": "Calculated by the harmonic theory of Allen and Feldman, in r²SCAN+rVV10 without spin, by our plane-wave PAW DFT code. That relaxed the cell's atoms again at its volume, to 0.003 eV/Å, and found its force constants by perturbation theory, at 500 eV and Γ. They were interpolated to 4×4×4 wavevectors, with the long-ranged forces of the Born charges. A mode's diffusivity sums its couplings to the others by the heat flux, and we gave that sum's delta function a Gaussian's standard deviation of 0.96 meV, which is four spacings of the lower half of the modes. The modes have Bose–Einstein statistics, and the structure is frozen at every temperature. Anharmonicity, the long free paths of sound waves, any electrons' heat and a film's interfaces are left out.", "known_error": "It usually reads low, and it failed its check on films. For about 55 bulk oxide glasses at room temperature, it gave a median 0.8 of the measured value, and 0.65 to 1.1 for eight in ten. About a quarter of those were measured as diffusivities, which we multiplied by our own heat capacities. For 19 oxide and nitride films the median was 0.8 too, but that range was 0.5 to 1.6, and it predicted the changes between one laboratory's films no better than assuming none. In–Zn and In–Ga–Zn oxides read 0.45 to 0.75, and no oxide of Hf or Zr could be checked. Other temperatures are nearly unchecked, and the cold values can be much lower still, as Si₃N₄'s was at 100 K.", "at_300_k_w_per_m_k": 0.554, "along_x_y_and_z_at_300_k_w_per_m_k": [0.556, 0.568, 0.54], "by_temperature_w_per_m_k": {"100 K": 0.294, "150 K": 0.392, "200 K": 0.465, "250 K": 0.517, "300 K": 0.554, "400 K": 0.601, "500 K": 0.626, "600 K": 0.641}}, "dielectric_response": {"method": "Perturbation theory in r²SCAN+rVV10 by our DFT code, on a shifted 2×2×2 mesh, with the ions' part from the harmonic modes at Γ. One soft mode can dominate that part in a cell.", "known_error": "These weren't themselves checked against measurements. In 356 oxide cells both constants were a median 2% above those of a method in VASP, whose static constant erred by about 25% against measured oxides. That one was 1.6 to 1.8 times too high for five of nine films with much La or Zr, and only 0.4 to 0.6 of the four highest measured constants, those of Nb₂O₅, SrTa₂O₆, LaLuO₃ and a bismuth borate.", "electronic_dielectric_constant": 4.48, "static_dielectric_constant": 26.0, "mean_born_charges_e": {"Bi": 4.05, "O": -2.4, "Te": 3.8, "Zr": 5.05}}, "run_times": ["r²SCAN+rVV10 relaxation, perturbation theory with a field and Allen–Feldman sums in our DFT code (99 atoms): 800 s on 16 vCPUs (AMD EPYC)."]}